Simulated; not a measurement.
{"formula": "Zr5Os4Ag", "space_group": "P4/mmm", "property": "vacancy", "of": {"defect": "Os vacancy", "site": ["Os", "2h", 0.5, 0.5, 0.0967], "charge": 0}, "method": {"name": "r²SCAN supercell, relaxed in a fixed cell", "program": "dft", "known_error": "In 25 pure metals the vacancy's energy was 0.3 eV from the measured one on average and up to 1.1 eV off; no alloy or metallic compound was checked, and of magnetic compounds only two oxides, whose O vacancies were 0.3 and 0.9 eV too high."}, "notes": ["It is in a supercell of 90 atoms that repeats every 9.8 Å.", "In the compound the chemical potential of Os is at most its element's, and wherever it is lower, the vacancy costs less by as much.", "An element's sites are numbered in the order in which the structure lists them.", "The values leave out spin–orbit coupling."], "values": {"formation_energy_with_its_atom_put_in_its_element_eV": 1.62, "the_same_with_no_atom_moved_eV": 1.86, "element_as": "hcp Os (space group P6_3/mmc)", "change_of_net_moment_muB": 0.0}, "structure": {"cell": {"a": 3.258, "c": 17.035}, "sites": [["Zr", "1a", 0, 0, 0], ["Zr", "2g", 0, 0, 0.1931], ["Zr", "2g", 0, 0, 0.3868], ["Os", "2h", 0.5, 0.5, 0.0967], ["Os", "2h", 0.5, 0.5, 0.2914], ["Ag", "1d", 0.5, 0.5, 0.5]], "relaxed_in": "r²SCAN", "starting_structure": "a calculated one from the Alexandria database"}, "ground_state": {"method": "r²SCAN", "program": "dft", "energy_above_hull_meV_per_atom": 25, "magnetic_order": "none"}, "notes_on_the_results": {"notes": ["Of the sites that DFT relaxed, the cheapest is Os1. The energy with no atom moved is rough, since it adds the gain by relaxing as found on the relaxation's coarser k-points.", "Relaxing moves the nearest atoms: 8 Zr by 0.06 Å inwards; 6 Os by 0.01 Å outwards on average.", "The final run's finer k-points raised the vacancy's energy by 0.10 eV, which is included. A learned potential (PET-OMat) gave DFT its first guesses, and found no other low minimum by pushing the atoms around this vacancy. Also relaxed: Os2, 0.02 eV higher (its largest move is Ag's 0.17 Å)."]}, "run_times": {"this_property": ["The learned potential PET-OMat, relaxations of a supercell with a vacancy (89 atoms, 2 defect positions): 65 s on 16 vCPUs (AMD EPYC).", "r²SCAN relaxation in a fixed cell, 3 runs (18 k-points): from 60 s (89 atoms, 4 steps) to 96 s (89 atoms, 5 steps) on 16 vCPUs, summing to 4.1 min.", "r²SCAN single point, 8 runs (89 atoms): from 45 s (18 k-points) to 6.6 min (100 k-points) on 16 vCPUs, summing to 19 min.", "r²SCAN single point, 2 runs (10 atoms): 24 s (162 k-points) and 66 s (900 k-points) on 4 vCPUs (Intel Xeon).", "Together these used 6.5 vCPU-hours.", "Its runs, timed or not, include those on the perfect crystal, but not any shared ones behind its element's energy."]}}